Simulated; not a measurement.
{"formula": "YZrRhCu", "space_group": "F-43m", "property": "relaxed structure and formation energy", "method": {"name": "r²SCAN", "program": "dft", "known_error": "On alloys and other crystals with few anions or none in our tests, it missed measured formation enthalpies by 0.05 eV per atom and volumes by 1.5% on average. Its competing phases and elements may have used any of our builds. Put on one zero, their energies agreed within 0.13 meV per atom in nine of ten, but about one magnetic run in fifty ended in another state."}, "notes": ["A learned potential took the relaxation's first steps, and DFT finished it. No distortion of lower symmetry was looked for, except any that an order of spins or orbitals brings, so the crystal may be unstable against one.", "The hull is built from a list of measured and predicted phases of these elements, in the same method. Most of those were relaxed by a learned potential and then loosely by DFT, which in a few left the potential's cell as it was.", "In our tests the cohesive energies of 22 transition metals missed by 0.4 eV per atom on average, and a compound carries its elements' errors in proportion.", "The states at the Fermi level are averaged over about 0.1 eV.", "The formation energy is relative to hcp Y (ferromagnetic in r²SCAN, unlike the real metal; the moments lower that metal by about 40 meV per Y atom), ω-Zr (lower in r²SCAN than its usual form), fcc Rh and fcc Cu.", "Our list of phases has no other structure of this formula, so none was compared."], "values": {"formation_energy_eV_per_atom": -0.453, "energy_above_hull_meV_per_atom": 106, "cohesive_energy_eV_per_atom": 5.24, "band_gap_eV": 0.0, "states_at_fermi_level_per_eV_per_atom": 0.73, "unenhanced_sommerfeld_coefficient_mJ_per_K2_per_mol_of_atoms": 1.71, "density_g_per_cm3": 7.63, "volume_Å3_per_atom": 18.86, "magnetic_order": "none", "dimensions_of_bonding": 3, "is_polar": false, "nearest_neighbours_Å": {"Y–Cu": 2.9, "Y–Rh": 2.9, "Zr–Rh": 2.9}, "neighbours": {"Y": "4 Rh at 2.90 Å, 4 Cu at 2.90 Å and 6 Zr at 3.35 Å", "Zr": "4 Rh at 2.90 Å, 4 Cu at 2.90 Å and 6 Y at 3.35 Å", "Rh": "4 Y at 2.90 Å, 4 Zr at 2.90 Å and 6 Cu at 3.35 Å", "Cu": "4 Y at 2.90 Å, 4 Zr at 2.90 Å and 6 Rh at 3.35 Å"}, "lowest_mixture_of_other_formulas": [{"formula": "YCu2", "space_group": "Imma", "share_of_atoms": 0.375, "formation_energy_eV_per_atom": -0.244, "structure_is_from": "the Materials Project"}, {"formula": "YZrRh", "space_group": "Pnma", "share_of_atoms": 0.375, "formation_energy_eV_per_atom": -0.665, "structure_is_by_analogy": true}, {"formula": "ZrRh", "space_group": "Pnma", "share_of_atoms": 0.25, "formation_energy_eV_per_atom": -0.871, "structure_is_from": "the Materials Project"}], "energy_above_that_mixture_meV_per_atom": 106}, "structure": {"cell": {"a": 6.707}, "sites": [["Y", "4a", 0, 0, 0], ["Zr", "4b", 0.5, 0.5, 0.5], ["Rh", "4c", 0.25, 0.25, 0.25], ["Cu", "4d", 0.75, 0.75, 0.75]], "relaxed_in": "r²SCAN", "before_relaxation": {"source": "a calculated one from the Alexandria database", "space_group": "F-43m", "cell": {"a": 6.756}, "sites": [["Y", "4a", 0, 0, 0], ["Zr", "4b", 0.5, 0.5, 0.5], ["Rh", "4c", 0.25, 0.25, 0.25], ["Cu", "4d", 0.75, 0.75, 0.75]]}}, "notes_on_the_results": {"notes": ["No lower state came from starting with parallel or opposed spins."]}, "run_times": {"relaxation_and_ground_state": ["The learned potential PET-MAD, first guess at the structure, which DFT may not use (4 atoms): 13 s on 4 vCPUs (AMD EPYC).", "r²SCAN single point, 8 runs: from 4 s (4 atoms, 432 k-points, light settings) to 31 s (8 atoms, 256 k-points, spin-polarised, light settings) on 4 vCPUs, summing to 98 s.", "r²SCAN relaxation, 2 runs (4 atoms, 4 steps): 12 s (8×8×8 k-mesh) and 17 s (14×14×14 k-mesh) on 4 vCPUs (Intel Xeon).", "r²SCAN single point with band energies (4 atoms, 9×9×9 k-mesh, bands at 108 k-points): 13 s on 4 vCPUs (Intel Xeon).", "Together these used 10 vCPU-minutes."]}}